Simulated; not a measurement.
{"formula": "ZrZn8", "space_group": "I4/mmm", "property": "orbital make-up of the electronic states", "method": {"name": "r²SCAN, with Löwdin's projections of the states", "program": "our DFT code", "known_error": "In our tests on 61 crystals, our DFT code and VASP agreed within 0.05 eV on a centre and 1 point on a share nine times in ten, but another choice of orbitals often changes a share by 10 to 60% of itself, and typically moves a centre by 0.1 eV, or by 0.3 for an early metal's d and 0.7 for a metal's p."}, "notes": ["Our DFT code projects the states on free atoms' orbitals, made orthogonal by Löwdin's method, and our own script averages over energy, so counts and shares are approximate.", "A shell's centre is the mean energy of the middle 80% of its filled states, over all its element's atoms, and its marks are the means around their 10% and 90% points. Its count includes its share of the bonds, so a formally empty shell has one too.", "In our tests against measurement (in arXiv:1505.05245 and arXiv:2007.11150), r²SCAN put the d states of Zn and Cd 1.6 to 3.2 eV too high.", "Energies are from the Fermi level, and states are counted down to −17 eV. A shell may have gaps between its marks, so its centre is a mean and needn't be a level. Weight in a distant band can pull a mark far out, and the centre too.", "Densities of states are of both spins, and are converged to about 5%, except beside narrow peaks and in dips. Those at the Fermi level are averaged over about 0.1 eV, so beside a steep edge they take in its tail."], "caution": "Some of these results are doubtful; see the notes after them.", "values": {"filled_shells": {"Zr 4d": {"electrons_per_atom": 4.1, "centre_eV": -2.06, "lower_mark_eV": -6.1, "upper_mark_eV": -0.4}, "Zn 3d": {"electrons_per_atom": 10.0, "centre_eV": -7.81, "lower_mark_eV": -8.5, "upper_mark_eV": -7.3}}, "states_at_the_fermi_level_per_eV_per_atom": 0.35, "mean_states_per_eV_per_atom_in_ranges_from_the_fermi_level": {"−1.5 to 0 eV": 0.31, "−0.3 to 0 eV": 0.37, "0 to 0.3 eV": 0.36, "0 to 1.5 eV": 0.33}, "shares_at_the_fermi_level_percent": {"Zr 4d": 32, "Zn 3d": 2, "the rest": 66}, "states_at_the_fermi_level_per_eV_per_atom_of_its_element": {"Zr 4d": 1.01, "Zn 3d": 0.009}}, "structure": {"cell": {"a": 8.294, "c": 3.957}, "sites": [["Zr", "2a", 0, 0, 0], ["Zn", "8h", 0.3217, 0.3217, 0], ["Zn", "8i", 0.3416, 0, 0]], "relaxed_in": "r²SCAN", "starting_structure": "a calculated one from the Alexandria database"}, "ground_state": {"method": "r²SCAN", "program": "our DFT code", "energy_above_hull_meV_per_atom": 86, "magnetic_order": "none"}, "notes_on_the_results": {"notes": ["Within 1.5 eV of the Fermi level the density of states, per eV and atom and averaged over about 0.1 eV, is highest (0.40) at the lower end of that range. Within 1.5 eV of the Fermi level it is lowest (0.21) at −0.50 eV.", "The rest of the states lies in shells that aren't named, such as most elements' outer s, or in no orbital, as between the atoms. At the Fermi level it is so large that the named shells are a poor description. Most metals' empty p shells aren't projected on, so their neighbours' counts and shares take in part of that weight."]}, "run_times": {"this_property": ["Our DFT code, r²SCAN single point with density of states (9 atoms, 10×10×10 k-mesh, 18×18×18 k-mesh for the density of states): 54 s on 16 vCPUs (Intel Xeon)."]}}